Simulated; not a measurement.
{"formula": "CePm2SmN4", "space_group": "P2/m", "property": "magnetic ground state among collinear orders", "method": {"name": "r²SCAN", "program": "our DFT code", "known_error": "On compounds of Ce, Yb and the actinides in our tests, it told rightly whether a magnet has a net moment or is an antiferromagnet in 29 of 41, and gave moments to 30 of 43 that have no magnetic order. Its competing phases and elements may have used any of our builds. Put on one zero, their energies agreed within 0.13 meV per atom in nine of ten, but about one magnetic run in fifty ended in another state."}, "notes": ["The moments are spins alone, and a site's is that within a sphere whose radius is about 0.4 of its atom's shortest bond.", "The polarisation is averaged over about 0.1 eV.", "Pm and Sm are calculated as trivalent, with their 4f electrons held in the core, so those moments and levels are left out. Their PAW files are pslibrary's, regenerated with an added f projector that was set by agreement with VASP.", "r²SCAN leaves the 4f electron of trivalent Ce at the Fermi level, which can make an insulator a metal. A partly filled 4f shell has several states in r²SCAN, and a calculation can end in one that is up to 0.1 eV per atom above the lowest.", "The moment on Ce is the spin alone, without the orbital moment, which opposes the spin and is usually larger."], "caution": "Some of these results are doubtful; see the notes after them.", "structure": {"cell": {"a": 6.209, "b": 3.591, "c": 6.211, "beta": 109.34}, "sites": [["Ce", "1a", 0, 0, 0], ["Pm", "1f", 0, 0.5, 0.5], ["Pm", "1g", 0.5, 0, 0.5], ["Sm", "1e", 0.5, 0.5, 0], ["N", "2m", 0.2474, 0, 0.7558], ["N", "2n", 0.2452, 0.5, 0.2435]], "relaxed_in": "r²SCAN", "starting_structure": "a calculated one from the Alexandria database"}, "values": {"magnetic_order_without_the_4f_moments_of_Pm_and_Sm": "ferromagnetic", "kind_of_order_is_decided_in_this_method": false, "net_moment_without_the_4f_moments_of_Pm_and_Sm_μB_per_formula_unit": 0.48, "magnetisation_without_the_4f_moments_of_Pm_and_Sm_T": 0.043, "site_moments_without_the_4f_moments_of_Pm_and_Sm_μB": {"Ce": 0.42}, "spin_polarisation_at_fermi_level_percent_without_the_4f_moments_of_Pm_and_Sm": 71, "list_of_orders": [{"order": "spins opposed in none of the Ce–Ce pairs at 3.59 Å and all at 6.21 Å", "energy_meV_per_magnetic_atom": -1.4}, {"order": "parallel spins", "energy_meV_per_magnetic_atom": 0}, {"order": "spins opposed in none of the Ce–Ce pairs at 3.59 Å and half at 6.21 Å", "energy_meV_per_magnetic_atom": 2.2}, {"order": "spins opposed in all of the Ce–Ce pairs at 3.59 Å and none at 6.21 Å", "energy_meV_per_magnetic_atom": 5.1}]}, "ground_state": {"method": "r²SCAN", "program": "our DFT code", "energy_above_hull_meV_per_atom": 2}, "notes_on_the_results": {"notes": ["By their coarse meshes of k-points, the list's energies can be several meV off.", "The magnetic order is undecided, since the lowest states are too close to rank with confidence. One of them has opposed spins and no net moment, and the values are for another. DFT often gives a metal weak moments, outside its 4f shells, that the real one lacks, so this one's may not be real. In the real crystal, ordered 4f spins can induce such weak moments, and set their order.", "This is the lowest state found from ten collinear starts. The list's distances and energies, per Ce, are from rougher runs with fewer k-points, on the structure relaxed from parallel spins. With the full k-points, and relaxed only where that promised a gain, the best other state lies 0.5 meV per Ce higher. The list leaves out further states, from +9.2 up."]}}